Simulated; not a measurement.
{"formula": "PrScO3", "space_group": "Pnma", "property": "the gap and the moments in a hybrid functional", "method": {"name": "a hybrid functional, starting from the crystal as relaxed in r²SCAN", "program": "dft", "settings": {"hybrid": "r2SCAN0"}, "run_in": "r²SCAN0", "as_run": ["The DFT code calculated the crystal as relaxed in r²SCAN, with no atom moved, in r²SCAN0, which has 25% exact exchange at every range, with the rest of exchange and correlation from r²SCAN."], "in_general": "Bands and any moments are made self-consistent in the hybrid from the ground state's magnetic order, with atoms held and without spin–orbit coupling. The less a crystal screens, the more exact exchange it needs. In our tests against 125 nonmagnetic solids' measured gaps, HSE06 was mostly nearer where PBE0 gave under 5 eV, which averaged 0.5 too wide. PBE0 was nearer above. Beyond 6.5 eV both fell short. The DFT code gives the levels and the moments, and our own scripts find the band edges among them.", "caveats": ["The 4f electrons of Pr are held in the core, so these bands lack their levels, some of which may really lie inside a gap.", "Our PAW files hold the 4f electrons of Pr in the core, as those of a trivalent ion, so its 4f moments and levels are left out unless a method treats that shell by name."]}, "notes": ["The DFT code calculated the crystal as relaxed in r²SCAN, with no atom moved, in r²SCAN0, which has 25% exact exchange at every range, with the rest of exchange and correlation from r²SCAN.", "The 4f electrons of Pr are held in the core, so these bands lack their levels, some of which may really lie inside a gap."], "structure": {"cell": {"a": 5.812, "b": 8.054, "c": 5.618}, "sites": [["Pr", "4c", 0.0536, 0.25, 0.4855], ["Sc", "4a", 0, 0, 0], ["O", "4c", 0.4638, 0.25, 0.603], ["O", "8d", 0.2023, 0.5548, 0.7017]], "relaxed_in": "r²SCAN", "starting_structure": "a measured one from the Crystallography Open Database"}, "values": {"band_gap_by_r²SCAN0_in_eV": 7.23}, "notes_on_the_results": {"notes": ["Band gap (r²SCAN0): 7.23 eV, direct, at Γ. r²SCAN's own gap is 4.88 eV, and direct."]}, "run_times": {"this_calculation": ["r²SCAN0 single point with band energies (20 atoms, 24 k-points, bands at 6 k-points): 96 s on 16 vCPUs (AMD EPYC)."]}}